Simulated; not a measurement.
{"formula": "CoF2", "space_group": "Pa-3", "property": "phonon spectrum", "method": {"name": "harmonic phonons by finite displacements in r²SCAN+U", "program": "The DFT code for the forces and phonopy 4.13 for the interpolation, with our own scripts for the force constants and sums", "known_error": "In our tests of r²SCAN on magnetic insulators, mostly with a U, the highest optical frequency at Γ, without any longitudinal shift, was typically 1% from the measured one and at worst 35% (17 crystals), and the entropy, which lacks the spins' part, up to 22% too low (4)."}, "notes": ["The force constants are from frozen waves at 8 distinct wavevectors, on a superlattice that is at least 10 Å across.", "Its magnetic state has less symmetry than its space group, as has any distortion that comes with it, which can split modes, and where it makes two kinds of one named point, the softer is listed.", "The LO–TO splitting is from Born charges and ε∞ found by perturbation theory with PBEsol+U, on the crystal as relaxed in PBEsol+U, with a U of 3.32 eV on Co, so the longitudinal modes and the highest frequency are less sure than the rest.", "The optical frequencies at Γ are without the shift of the longitudinal modes.", "The sums over the modes are given whether or not the crystal survives to each temperature, and leave out anharmonicity, thermal expansion and the spins' part.", "An instability between the calculated wavevectors could be missed, as could a weak one to a uniform strain.", "The Debye temperature is that of a Debye spectrum with the same mean frequency, and can lie far from the usual one, which rests on the sound waves.", "The dispersion's lines are in the reciprocal axes of the conventional cell, and run from Γ up to the wave that doubles the primitive cell. A point with * is interpolated, which is least sure for the lowest branches, and can make a real mode imaginary. At ζ = 0 the longitudinal modes have their shift for that direction. The moments make some equivalent directions unlike. Each line is only one of those, and its indices don't say which.", "The remaining notes are on the crystal's structure and ground state.", "In our tests on five chlorides and bromides, the gap in r²SCAN with a U was up to 1.5 eV too narrow. We have tested no fluoride, whose gap may be several eV too narrow.", "r²SCAN+U can choose the wrong magnetic order, or give one to a crystal that really has none."], "caution": "The crystal's structure or ground state is in some doubt; see the notes after the results.", "values": {"has_imaginary_modes": false, "highest_frequency_cm-1": 499, "optical_frequencies_at_gamma_cm-1": [79, 81, 81, 126, 164, 182, 183, 202, 203, 203, 214, 215, 216, 269, 270, 271, 288, 289, 289, 331, 334, 335, 341, 341, 342, 415, 416, 416, 417, 418, 448, 449, 450], "highest_longitudinal_frequency_at_gamma_cm-1": 499, "frequencies_at_zone_boundary_cm-1": {"X": [81, 81, 102, 102, 129, 129, 129, 129, 185, 185, 204, 204, 210, 210, 244, 244, 251, 251, 265, 265, 298, 298, 316, 316, 354, 354, 376, 376, 380, 380, 413, 413, 457, 457, 483, 483], "R": [97, 97, 97, 97, 144, 144, 144, 144, 183, 183, 183, 183, 218, 218, 218, 218, 300, 300, 300, 300, 305, 305, 305, 305, 378, 378, 378, 378, 398, 398, 398, 398, 440, 440, 440, 440], "M": [99, 99, 99, 99, 150, 150, 150, 150, 174, 174, 174, 174, 225, 225, 225, 225, 277, 277, 277, 277, 324, 324, 324, 324, 354, 354, 354, 354, 390, 390, 390, 390, 465, 465, 465, 465]}, "dispersion_cm-1": {"(ζ, 0, 0)": {"ζ = 0": [0, 0, 0, 79, 81, 101, 126, 164, 182, 183, 202, 203, 203, 214, 216, 222, 269, 270, 271, 288, 289, 291, 334, 335, 341, 341, 342, 394, 415, 415, 416, 418, 448, 449, 450, 497], "ζ = 1/4*": [49, 52, 94, 98, 100, 104, 135, 148, 156, 196, 196, 199, 209, 220, 223, 241, 267, 270, 272, 278, 281, 304, 318, 319, 331, 354, 360, 389, 399, 400, 413, 417, 453, 455, 463, 494], "ζ = 1/2": [81, 81, 102, 102, 129, 129, 129, 129, 185, 185, 204, 204, 210, 210, 244, 244, 251, 251, 265, 265, 298, 298, 316, 316, 354, 354, 376, 376, 380, 380, 413, 413, 457, 457, 483, 483]}, "(ζ, ζ, 0)": {"ζ = 0": [0, 0, 0, 79, 81, 101, 126, 164, 182, 183, 202, 203, 203, 214, 216, 222, 269, 270, 271, 289, 289, 291, 333, 334, 341, 341, 342, 393, 415, 415, 416, 418, 448, 449, 450, 498], "ζ = 1/4*": [68, 73, 101, 106, 107, 131, 142, 142, 159, 177, 195, 198, 208, 226, 228, 247, 258, 260, 277, 278, 298, 314, 315, 333, 336, 352, 353, 379, 390, 400, 404, 409, 455, 462, 464, 487], "ζ = 1/2": [99, 99, 99, 99, 150, 150, 150, 150, 174, 174, 174, 174, 225, 225, 225, 225, 277, 277, 277, 277, 324, 324, 324, 324, 354, 354, 354, 354, 390, 390, 390, 390, 465, 465, 465, 465]}, "(ζ, ζ, ζ)": {"ζ = 0": [0, 0, 0, 80, 81, 101, 126, 164, 182, 183, 202, 203, 203, 214, 215, 222, 269, 270, 271, 289, 289, 291, 332, 334, 341, 341, 342, 394, 415, 416, 417, 418, 448, 449, 450, 498], "ζ = 1/4*": [79, 79, 96, 115, 116, 137, 144, 163, 169, 169, 190, 191, 205, 225, 226, 235, 260, 270, 270, 295, 308, 309, 326, 327, 347, 348, 355, 375, 391, 392, 403, 404, 458, 460, 460, 478], "ζ = 1/2": [97, 97, 97, 97, 144, 144, 144, 144, 183, 183, 183, 183, 218, 218, 218, 218, 300, 300, 300, 300, 305, 305, 305, 305, 378, 378, 378, 378, 398, 398, 398, 398, 440, 440, 440, 440]}}, "density_of_states": {"bin_width_cm-1": 25, "percent_of_modes": [0, 0, 1, 6, 6, 6, 5, 8, 7, 5, 6, 6, 7, 5, 8, 8, 5, 0, 9, 2]}, "mean_frequency_cm-1": 271, "mean_frequency_by_element_cm-1": {"Co": 209, "F": 303}, "debye_temperature_of_the_mean_frequency_K": 521, "widest_gap_cm-1": 22, "branch_groups": [{"branches": 32, "range_cm-1": [0, 418], "kinetic_energy_percent": {"F": 64, "Co": 36}}, {"branches": 4, "range_cm-1": [440, 499], "kinetic_energy_percent": {"F": 90, "Co": 10}}], "zero_point_energy_meV_per_atom": 50.5, "vibrational_free_energy_meV_per_atom": {"50 K": 50, "100 K": 49, "200 K": 38, "298 K": 18, "600 K": -81, "1000 K": -271}, "vibrational_entropy_J_per_K_mol_atoms": {"50 K": 1.3, "100 K": 5.5, "200 K": 15.2, "298 K": 23.1, "600 K": 39.1, "1000 K": 51.5}, "isochoric_heat_capacity_J_per_K_mol_atoms": {"50 K": 3.2, "100 K": 9.7, "200 K": 18.0, "298 K": 21.3, "600 K": 23.9, "1000 K": 24.6}, "isochoric_specific_heat_at_298_K_J_per_g_K": 0.659, "mean_on_site_force_constant_N_per_m": {"Co": 187, "F": 117}, "rms_displacement_along_one_axis_at_298_K_Å": {"Co": 0.081, "F": 0.096}, "rms_displacement_along_one_axis_at_0_K_Å": {"Co": 0.042, "F": 0.06}}, "measured": ["Measured on CoF2 (rutile, P42/mnm): Debye temperature 428.1 K (298 K, from elastic constants, from Hill average sound velocities at room temperature, resonance).", "Measured on CoF2 (P42/mnm): heat capacity 68.8 J/(mol K) (single crystal, 298 K).", "Measured on CoF2 (P42/mnm): heat capacity 68.78 J/(mol K) (298.15 K).", "Measured on CoF2 (P42/mnm): heat capacity 68.78 J/(mol K), or 22.93 J/(K·mol of atoms) (298.15 K).", "Measured on CoF2 (tetragonal, P42/mnm): standard entropy 82 J/(mol K) (298 K).", "Measured on CoF2 (tetragonal, P42/mnm): standard entropy 82 J/(mol K), or 27.3 J/(K·mol of atoms) (298 K).", "Measured on CoF2 (rutile, P42/mnm): standard entropy 19.59 cal/(mol K) (298 K)."], "structure": {"cell": {"a": 5.052}, "sites": [["Co", "4a", 0, 0, 0], ["F", "8c", 0.3342, 0.3342, 0.3342]], "relaxed_in": "r²SCAN+U (U = 2.3 eV on Co)", "starting_structure": "a calculated one from the Materials Cloud three-dimensional crystals database, as copied in the data set Massive Atomic Diversity"}, "ground_state": {"method": "r²SCAN+U", "program": "dft", "energy_above_hull_meV_per_atom": 25, "magnetic_order": "antiferromagnetic"}, "notes_on_the_results": {"notes": ["The zone's boundary is listed only where a wave doubles the cell. The softest mode there has 64% of its kinetic energy on Co and 36% on F, and moves the atoms mostly across the wavevector.", "The forces are those of its calculated antiferromagnetic order at 0 K.", "The remaining notes are on the crystal's structure and ground state.", "The crystal lies 25 meV per atom above another structure of this formula, a measured one (COD 2103614) in space group P4_2/mnm."]}, "run_times": {"this_property": ["r²SCAN+U single point (12 atoms, 128 k-points, spin-polarised): 30 s on 4 vCPUs (AMD EPYC).", "r²SCAN+U single point, 48 runs (spin-polarised): from 15 s (12 atoms, 128 k-points) to 42 s (24 atoms, 64 k-points) on 16 vCPUs (AMD EPYC), summing to 24 min.", "PBEsol+U single point, 5 runs (12 atoms, spin-polarised): from 8 s (36 k-points, light settings) to 33 s (288 k-points) on 4 vCPUs (AMD EPYC), summing to 89 s.", "PBEsol+U search for the lowest filling of the orbitals, 2 runs (12 atoms, 3×3×3 k-mesh, spin-polarised, light settings): 8 to 54 s each on 4 vCPUs (AMD EPYC).", "PBEsol+U relaxation (12 atoms, 5×5×5 k-mesh, spin-polarised, 5 steps): 12 s on 16 vCPUs (AMD EPYC).", "PBEsol+U single point with band energies, 2 runs (12 atoms, 288 k-points, spin-polarised): 11 s (bands at 25 k-points) and 15 s (bands at 167 k-points) on 16 vCPUs (AMD EPYC).", "PBEsol+U DFPT permittivity and Born charges with their ground state (12 atoms, 96 k-points, further k-points of its own for the field's response, spin-polarised): 98 s on 16 vCPUs (AMD EPYC).", "phonopy, phonon spectrum and thermal properties from given force constants (12 atoms): 4 s on 4 vCPUs (Intel Xeon).", "phonopy, phonon density of states from given force constants (12 atoms): 2 s on 4 vCPUs (Intel Xeon).", "phonopy, phonon dispersion from given force constants (12 atoms): 2 s on 4 vCPUs (Intel Xeon).", "Together these used 7.3 vCPU-hours."]}}